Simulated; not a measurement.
{"formula": "HgInPSe", "space_group": "R3m", "property": "surface energy and band edges", "of": {"face": "(1 1 -2 0)", "termination": "HgInPSe, with HgInPSe at 2.11 Å beneath it as cut"}, "method": {"name": "r²SCAN+rVV10 on a slab, with HSE06 for the band edges that are marked so", "program": "dft", "known_error": "In our tests on ten faces, ionisation energies were on average 0.4 eV off in HSE06 and 0.8 in r²SCAN, and up to 1.1 and 1.7 too low (MgO), and seven faces' affinities 0.3 and 0.4 eV off on average, and up to 0.9 and 1.2; the surface energy is untested."}, "notes": ["The cut breaks 3.9 Hg–Se (2.70 Å) and 3.9 In–P (2.55 Å) bonds per nm², for the two new faces together.", "The slab is bare and stoichiometric. A learned potential (PET-OMat) chose its cut and starting positions, from which r²SCAN+rVV10 relaxed it, with its middle held. A reconstruction may have been missed.", "The remaining notes are on the crystal's structure and ground state.", "The ground state's two gaps alone don't show whether spin–orbit coupling has inverted the bands."], "caution": "Some of these results are doubtful; see the notes after them.", "structure": {"cell": {"a": 4.213, "c": 21.064}, "sites": [["Hg", "3a", 0, 0, 0], ["In", "3a", 0, 0, 0.4868], ["P", "3a", 0, 0, 0.1171], ["Se", "3a", 0, 0, 0.6111]], "relaxed_in": "r²SCAN+rVV10", "starting_structure": "a calculated one, made by putting other elements into a structure from the Materials Project or the Crystallography Open Database and relaxing it with the learned potential PET-OMat", "slab": {"atoms": 40, "thickness_A": 21.1, "surface_cell": {"a": 7.3, "b": 7.43, "gamma": 70.9}}}, "values": {"surface_energy_J_per_m2": 0.55, "ionisation_energy_eV": 5.39, "electron_affinity_eV": 5.16, "ionisation_energy_hse06_eV": 5.62, "electron_affinity_hse06_eV": 4.98, "gap_at_face_eV": 0.24, "tensile_surface_stress_averaged_over_directions_N_per_m": 0.6, "outer_atoms_move_out_from_slab_middle_A": {"Hg": -0.5, "P": 0.21, "In": -0.54, "Se": 0.29}}, "ground_state": {"method": "r²SCAN+rVV10", "program": "dft", "energy_above_hull_meV_per_atom": 29, "magnetic_order": "none"}, "notes_on_the_results": {"notes": ["The values leave out spin–orbit coupling, which takes the crystal's gap from 0.24 to 0.15 eV, and can move both band edges. If it inverts the bands, the real face may have states that cross the gap.", "The remaining notes are on the crystal's structure and ground state.", "In r²SCAN+rVV10, a gap as narrow as this crystal's is often half the real one, or less."]}, "run_times": {"this_property": ["The learned potential PET-OMat, first guess at the structure, which DFT may not use (4 atoms): 19 s on 4 vCPUs (AMD EPYC).", "The learned potential PET-OMat, screening and relaxations of candidate slabs, 4 runs (at most 128 atoms): from 52 s (1 face) to 2.3 min (12 faces) on 16 vCPUs, summing to 5.3 min.", "r²SCAN+rVV10 relaxation in a fixed cell (28 atoms, 12 k-points, cell with vacuum, 7 steps): 5.9 min on 4 vCPUs (Intel Xeon Platinum 8488C).", "r²SCAN+rVV10 relaxation in a fixed cell (40 atoms, 12 k-points, cell with vacuum, 7 steps): 6 s on one H100 GPU.", "r²SCAN+rVV10 relaxation in a fixed cell, 3 runs (cell with vacuum): from 32 s (16 atoms, 18 k-points, 6 steps) to 70 s (24 atoms, 18 k-points, 6 steps) on 16 vCPUs (AMD EPYC), summing to 2.9 min.", "r²SCAN+rVV10 single point, 14 runs: from 14 s (4 atoms, 256 k-points) to 6.1 min (32 atoms, 78 k-points, cell with vacuum) on 4 vCPUs, summing to 27 min.", "r²SCAN+rVV10 single point, 9 runs: from 18 s (16 atoms, 15 k-points, cell with vacuum) to 5.2 min (48 atoms, 56 k-points, cell with vacuum) on 16 vCPUs (AMD EPYC), summing to 15 min.", "r²SCAN+rVV10 single point, 2 runs (cell with vacuum): 6 s (40 atoms, 65 k-points) and 6 s (24 atoms, 104 k-points) on one H100 GPU.", "r²SCAN+rVV10 single point with band energies (40 atoms, 16 k-points, bands at 20 k-points, cell with vacuum): 55 s on 16 vCPUs (AMD EPYC).", "r²SCAN+rVV10 single point with band energies (4 atoms, 196 k-points, bands at 1 k-point): 12 s on 4 vCPUs (Intel Xeon Platinum 8259CL).", "HSE06 single point (4 atoms, 196 k-points): 15 s on 16 vCPUs (AMD EPYC).", "HSE06 single point with band energies (4 atoms, 196 k-points, bands at 3 k-points): 71 s on 16 vCPUs (Intel Xeon).", "HSE06 single point, 2 runs (cell with vacuum): 10 min (16 atoms, 15 k-points) and 14 min (28 atoms, 9 k-points) on 16 vCPUs (AMD EPYC).", "Together these used 15 vCPU-hours and 18 s of an H100.", "These runs were for 6 cuts of its faces together."]}}